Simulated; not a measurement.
{"formula": "Ag3ClF2", "space_group": "Pmmn", "property": "effective masses", "method": {"name": "r²SCAN without spin–orbit coupling or phonons, as the bare bands' conductivity masses, averaged over each edge's carriers at 300 K", "program": "The DFT code and BoltzTraP2 26.3.1"}, "notes": ["A carrier's mass is the harmonic mean over directions.", "The distance to the next band is the least at one k-point, among the states within 0.1 eV of the edge.", "Spin–orbit coupling splits a degenerate valence top, and can make the holes' density-of-states mass lighter.", "Coordinates of k are in the reciprocal axes of the conventional cell.", "The remaining notes are on the crystal's structure and ground state.", "r²SCAN puts Cu's and Ag's filled d levels too high, so such a compound's gap is typically 1 to 2 eV too narrow, and can close."], "caution": "Some of these results are doubtful; see the notes after them.", "values": {"electron_mass_mₑ": 0.37, "electron_masses_by_direction_mₑ": {"along a": 0.33, "along b": 0.39, "along c": 0.4}, "electron_density_of_states_mass_mₑ": 0.37, "effective_density_of_conduction_states_at_300_K_per_cm3": 5.6e+18, "conduction_bottom_at": "Γ", "distance_to_the_next_conduction_band_eV": 1.85, "hole_mass_mₑ": 1.3, "hole_masses_by_direction_mₑ": {"along a": 0.71, "along c": 1.8, "along b": 2.4}, "hole_density_of_states_mass_mₑ": 3.4, "effective_density_of_valence_states_at_300_K_per_cm3": 1.6e+20, "valence_top_at": "near k = (0.5, 0.49, 0.36)", "distance_to_the_next_valence_band_eV": 0.0}, "structure": {"origin_choice": 2, "cell": {"a": 5.122, "b": 10.284, "c": 3.79}, "sites": [["Ag", "2a", 0.25, 0.25, 0.2231], ["Ag", "4e", 0.25, 0.5556, 0.2326], ["Cl", "2b", 0.25, 0.75, 0.7528], ["F", "4e", 0.25, 0.0863, 0.7234]], "relaxed_in": "r²SCAN", "starting_structure": "a calculated one from the Open Quantum Materials Database"}, "ground_state": {"method": "r²SCAN", "program": "dft", "energy_above_hull_meV_per_atom": 3, "magnetic_order": "none"}, "notes_on_the_results": {"notes": ["Two bands meet at the valence top, to within 5 meV.", "The gap of these bands, 0.49 eV, is well under HSE06's with spin–orbit coupling, 1.52, so their edges may be other states than the real ones, or have other shapes."], "on_the_method": {"known_error": "These bands' gap is far from HSE06's, which our tests don't cover, and a light band's mass can then be off by a factor of two or more."}}, "run_times": {"this_property": ["r²SCAN single point with band energies, 2 runs (12 atoms, 126 k-points): 10 s (bands at 1 k-point) and 12 s (bands at 56 k-points) on 4 vCPUs.", "r²SCAN single point with band energies, 5 runs (12 atoms, 126 k-points): from 4 s (bands at 79 k-points) to 13 s (bands at 320 k-points) on 16 vCPUs, summing to 41 s.", "BoltzTraP2, band interpolation and Boltzmann transport (12 atoms, 5 bands, 615 irreducible k-points): 18 s on 4 vCPUs (Intel Xeon).", "Together these used 14 vCPU-minutes."]}}